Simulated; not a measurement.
{"formula": "Pd2Pt3Al2", "space_group": "C2/m", "property": "orbital make-up of the electronic states", "method": {"name": "r²SCAN, with Löwdin's projections of the states", "program": "our DFT code", "known_error": "In our tests on 61 crystals, our DFT code and VASP agreed within 0.05 eV on a centre and 1 point on a share nine times in ten, but another choice of orbitals often changes a share by 10 to 60% of itself, and typically moves a centre by 0.1 eV, or by 0.3 for an early metal's d and 0.7 for a metal's p."}, "notes": ["Our DFT code projects the states on free atoms' orbitals, made orthogonal by Löwdin's method, and our own script averages over energy, so counts and shares are approximate.", "A shell's centre is the mean energy of the middle 80% of its filled states, over all its element's atoms, and its marks are the means around their 10% and 90% points. Its count includes its share of the bonds, so a formally empty shell has one too.", "Energies are from the Fermi level, and states are counted down to −12 eV, or −17 for Al 3p. A shell may have gaps between its marks, so its centre is a mean and needn't be a level. Weight in a distant band can pull a mark far out, and the centre too.", "Densities of states are of both spins, and are converged to about 5%, except beside narrow peaks and in dips. Those at the Fermi level are averaged over about 0.1 eV, so beside a steep edge they take in its tail.", "The rest of the states lies in shells that aren't named, such as most elements' outer s, or in no orbital, as between the atoms. Most metals' empty p shells aren't projected on, so their neighbours' counts and shares take in part of that weight.", "These states are calculated without spin–orbit coupling, which would split Pt 5d."], "values": {"filled_shells": {"Pd 4d": {"electrons_per_atom": 9.3, "centre_eV": -3.2, "lower_mark_eV": -5.5, "upper_mark_eV": -1.4}, "Pt 5d": {"electrons_per_atom": 9.1, "centre_eV": -3.41, "lower_mark_eV": -5.8, "upper_mark_eV": -1.0}, "Al 3p": {"electrons_per_atom": 2.1, "centre_eV": -4.45, "lower_mark_eV": -7.4, "upper_mark_eV": -1.1}}, "states_at_the_fermi_level_per_eV_per_atom": 0.47, "mean_states_per_eV_per_atom_in_ranges_from_the_fermi_level": {"−1.5 to 0 eV": 0.72, "−0.3 to 0 eV": 0.5, "0 to 0.3 eV": 0.43, "0 to 1.5 eV": 0.32}, "shares_at_the_fermi_level_percent": {"Pt 5d": 44, "Pd 4d": 20, "Al 3p": 19, "the rest": 17}, "states_at_the_fermi_level_per_eV_per_atom_of_its_element": {"Pd 4d": 0.33, "Pt 5d": 0.49, "Al 3p": 0.31}}, "structure": {"cell": {"a": 8.507, "b": 3.913, "c": 6.472, "beta": 104.77}, "sites": [["Pd", "4i", 0.3911, 0, 0.241], ["Pt", "2a", 0, 0, 0], ["Pt", "4i", 0.1319, 0, 0.4318], ["Al", "4i", 0.3118, 0, 0.8185]], "relaxed_in": "r²SCAN", "starting_structure": "a calculated one from the Alexandria database"}, "ground_state": {"method": "r²SCAN", "program": "our DFT code", "energy_above_hull_meV_per_atom": 97, "magnetic_order": "none"}, "notes_on_the_results": {"notes": ["Within 1.5 eV of the Fermi level the density of states, per eV and atom and averaged over about 0.1 eV, is highest (1.19) at the lower end of that range. Within 1.5 eV of the Fermi level it is lowest (0.24) at the upper end of that range."]}, "run_times": {"this_property": ["Our DFT code, r²SCAN single point with density of states (7 atoms, 600 k-points, 3,971-point k-mesh for the density of states): 53 s on 16 vCPUs (Intel Xeon)."]}}